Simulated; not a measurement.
{"formula": "Na2H2P2O7·6H2O", "space_group": "C2/c", "property": "relaxed structure and formation energy", "method": {"name": "r²SCAN+rVV10", "program": "dft", "known_error": "On layered crystals in our tests, it missed measured formation enthalpies by 0.08 eV per atom and volumes by 1.9% on average. Its competing phases and elements may have used any of our builds. Put on one zero, their energies agreed within 0.13 meV per atom in nine of ten, but about one magnetic run in fifty ended in another state."}, "notes": ["The hull is built from a list of measured and predicted phases of these elements, in the same method. Most of those were relaxed by a learned potential and then loosely by DFT, which in a few left the potential's cell as it was.", "The formation energy leaves out zero-point energy, which matters with so much hydrogen.", "A label such as H1 counts that element's sites, in the structure's order.", "The formation energy is relative to bcc Na, H₂ molecules, black P (measured enthalpies usually start from red P or else from white P, which lies higher) and O₂ molecules.", "Our list of phases has no other structure of this formula, so none was compared.", "The gap in r²SCAN+rVV10 is typically 20 to 30% too narrow, by our tests."], "structure": {"cell": {"a": 13.878, "b": 6.814, "c": 13.16, "beta": 117.34}, "sites": [["Na", "8f", 0.2369, 0.3805, 0.2306], ["H", "8f", -0.0029, 0.4873, 0.8861], ["H", "8f", 0.0304, 0.1866, 0.6564], ["H", "8f", 0.0564, 0.3312, 0.98], ["H", "8f", 0.1599, 0.3804, 0.8776], ["H", "8f", 0.1782, 0.2684, 0.5554], ["H", "8f", 0.2126, 0.123, 0.4024], ["H", "8f", 0.217, 0.0718, 0.0674], ["P", "8f", 0.003, 0.1314, 0.1394], ["O", "4e", 0, 0.2258, 0.25], ["O", "8f", 0.0379, 0.3638, 0.8997], ["O", "8f", 0.0622, 0.285, 0.1077], ["O", "8f", 0.074, 0.0586, 0.6848], ["O", "8f", 0.1107, 0.0826, 0.4477], ["O", "8f", 0.2223, 0.3834, 0.862], ["O", "8f", 0.2291, 0.3506, 0.618]], "relaxed_in": "r²SCAN+rVV10", "before_relaxation": {"source": "a measured one from the Crystallography Open Database", "space_group": "C2/c", "cell": {"a": 14.009, "b": 6.959, "c": 13.455, "beta": 117.69}, "sites": [["Na", "8f", 0.2373, 0.3816, 0.2296], ["H", "8f", 0.0078, 0.4308, 0.8921], ["H", "8f", 0.0308, 0.149, 0.6643], ["H", "8f", 0.056, 0.3331, 0.9784], ["H", "8f", 0.1683, 0.3792, 0.8699], ["H", "8f", 0.1851, 0.2778, 0.5715], ["H", "8f", 0.2223, 0.1233, 0.3948], ["H", "8f", 0.2255, 0.081, 0.0728], ["P", "8f", 0.0022, 0.1374, 0.1409], ["O", "4e", 0, 0.2233, 0.25], ["O", "8f", 0.0388, 0.3583, 0.9031], ["O", "8f", 0.0616, 0.2864, 0.1119], ["O", "8f", 0.0716, 0.0498, 0.6835], ["O", "8f", 0.1098, 0.0923, 0.4466], ["O", "8f", 0.2249, 0.3824, 0.8638], ["O", "8f", 0.2292, 0.3491, 0.6204]]}}, "values": {"formation_energy_eV_per_atom": -1.524, "energy_above_hull_meV_per_atom": 3, "cohesive_energy_eV_per_atom": 4.08, "band_gap_eV": 6.02, "gap_is_direct": true, "least_direct_gap_eV": 6.02, "density_g_per_cm3": 1.98, "volume_Å3_per_atom": 8.91, "magnetic_order": "none", "dimensions_of_bonding": 2, "is_polar": false, "nearest_neighbours_Å": {"H–O": 0.97, "P–O": 1.5, "Na–O": 2.31}, "neighbours": {"Na": "6 O at 2.31 to 2.44 Å [NaO₆ octahedron, angles 81 to 106°]", "H1, H4, H5, H6 and H7": "1 O at 0.97 to 0.98 Å, facing 1 O at 1.78 to 1.91 Å (O–H···O 165 to 177°)", "H2 and H3": "1 O at 0.99 to 1.03 Å, facing 1 O at 1.50 to 1.67 Å (O–H···O 169 to 173°)", "P": "4 O (2 at 1.50, 1 at 1.57 and 1 at 1.61 Å)", "O1": "2 P at 1.61 Å (133° apart)", "O2": "2 H at 0.98 and 0.99 Å (103° apart)", "O3": "1 P at 1.50 Å and 1 Na at 2.31 Å", "O4": "1 H at 1.03 Å, 1 P at 1.57 Å and 1 Na at 2.37 Å", "O5": "1 P at 1.50 Å", "O6 and O7": "2 H at 0.97 to 0.98 Å (104 to 106° apart) and 2 Na at 2.33 to 2.44 Å (Na–O–Na 91 to 93°)"}, "shortest_distances_of_other_pairs_Å": {"Na–Na": 3.44}, "lowest_mixture_of_other_formulas": [{"formula": "NaH2PO4·2H2O", "space_group": "P2_12_12_1", "share_of_atoms": 0.903, "formation_energy_eV_per_atom": -1.575, "structure_is_from": "the Materials Project"}, {"formula": "H2O", "space_group": "R-3", "share_of_atoms": 0.097, "formation_energy_eV_per_atom": -1.067, "structure_is_from": "the Materials Project"}], "energy_above_that_mixture_meV_per_atom": 3}, "measured": ["The calculation began from the structure of COD 2106043 (Collin and Willis, Acta Crystallographica B 27, 291, 1971).", "Measured: density 1.85 g/cm³.", "Measured on Na2H2P2O7(H2O)6 (phase not stated): formation enthalpy -1085.5 kcal/mol (298 K).", "Measured on Na2H2P2O7(H2O)6 (phase not stated): formation enthalpy -1085.5 kcal/mol, or -1.5184 eV/atom (298 K)."], "notes_on_the_results": {"notes": ["DFT reaches this structure both by itself and after a learned potential has taken the relaxation's first steps. No distortion of lower symmetry was looked for, except any that an order of spins or orbitals brings, so the crystal may be unstable against one.", "Through its 6 O, Na shares edges with 2 Na, and corners with 2 P. Through its 4 O, P shares corners with 2 Na and 1 P (P–O–P 133°).", "The strongest bonds, judged by their lengths, form layers and separate H₂O groups, and the shortest contact between those is H–O at 1.50 Å. Between atoms other than H it is O–O at 2.53 Å.", "The relaxed crystal is itself among the listed phases, one from the Materials Project, and the Materials Project or the COD lists a sample in its space group.", "No moments survive from a start with parallel spins.", "The band gap is direct, at Γ."]}, "run_times": {"relaxation_and_ground_state": ["The learned potential PET-MAD, first guess at the structure, which DFT may not use (62 atoms): 19 s on 4 vCPUs (AMD EPYC).", "r²SCAN+rVV10 single point, 2 runs (62 atoms, 25 k-points, spin-polarised): 14 to 15 s each on 16 vCPUs (AMD EPYC).", "r²SCAN+rVV10 relaxation, 4 runs (62 atoms): from 11 s (15 k-points, 4 steps) to 44 s (25 k-points, 11 steps) on 16 vCPUs (AMD EPYC), summing to 91 s.", "r²SCAN+rVV10 single point with band energies, 2 runs (62 atoms, 25 k-points): 9 s (bands at 5 k-points) and 22 s (bands at 54 k-points) on 16 vCPUs (AMD EPYC).", "Together these used 42 vCPU-minutes."]}}